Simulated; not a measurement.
{"material": "amorphous La₀.₇Mg₀.₃O₁.₃₅ on 4H-SiC", "family": "amorphous insulators on GaN and silicon carbide", "design": {"channel": "4H-SiC", "host": "La", "guest": "Mg", "share": 0.3, "nitrogen": 0}, "what": "one periodic stack of amorphous La₀.₇Mg₀.₃O₁.₃₅ and 4H-SiC(0001), with two interfaces", "formula": "La28Mg12C120H24O66Si120", "method": "Quenched from the melt with the learned potential PET-MAD, and partly relaxed in r²SCAN with the channel's inner planes held. The barriers use this stack's line-up, HSE06 edges for the channel, and dielectric-dependent PBE0 edges for the vibrating glass. The channel is two mirrored halves, whose backs are capped with hydrogen and face each other across a gap.", "check_against_measurements": {"summary": "Barriers for holes were compared with 18 photoemission values from three groups, mostly of simple oxides on GaN. A change of insulator within one group's values was 0.63 eV off, against 1.03 eV for predicting no change, but among the metal oxides alone it was hardly better than predicting no change. Barriers for electrons failed the same check (1.6 eV off, no better than no change), and oxynitrides, the interface's own dipole and the other properties are unchecked.", "properties": {"barrier for holes": {"bar": "missed, with an error in a change of 0.63 eV, where 0.5 was allowed and predicting no change gives 1.03", "least_change_taken_as_resolved": "0.65 eV"}}, "failed": {"barrier for electrons": "an error in a change of 1.63 eV, against a bar of 0.50 and 1.60 for predicting no change"}}, "known_limit": "Against 12 measured cases on GaN and SiC, ten of this method's conduction edges were within about 0.8 eV, as often high as low. MgO's was about 3 eV too low, and that of an oxide of Al and Ti 1.5 eV too high. So a change in the barrier for electrons between insulators was no better than predicting none.", "caveats": ["By our own rule, a cell is partly crystallised if its cations' strongest Bragg peak is over half a perfect crystal's. Glassy ones have 0.15 to 0.4 of it, and some lie between.", "The hybrid's gaps of these glasses can miss those of real films by about 2 eV either way. Silica's is 9.9 eV against a measured 8.9 (Afanas'ev and Stesmans, 2000), and MgO's barriers on GaN are 2.3 eV for holes and 0.1 for electrons, against a measured 1.2 and 2.8 (Supardan and colleagues, 2019)."], "quench_ps": 13.8, "partly_crystallised": false, "strongest_bragg_peak_of_the_cations": 0.208, "barriers_ev": {"electrons": -0.175, "holes": 2.226}, "r2scan_gap_at_one_k_point_ev": 0.906, "largest_force_left_ev_angstrom": 0.43, "structure_from_learned_potential": {"lattice_angstrom": [[9.228, 5.328, 0.0], [-9.228, 5.328, 0.0], [0.0, 0.0, 47.413]], "sites_fractional": [["Si", 0.9995, 0.5013, 0.5776], ["Si", 0.1658, 0.8365, 0.5781], ["Si", 0.9963, 0.0001, 0.5785], ["Si", 0.1691, 0.3361, 0.5795], ["Si", 0.3337, 0.6696, 0.5801], ["Si", 0.3312, 0.1667, 0.5786], ["Si", 0.503, 0.5014, 0.5787], ["Si", 0.6641, 0.8333, 0.5783], ["Si", 0.5005, 0.0041, 0.5779], ["Si", 0.6679, 0.3329, 0.5778], ["Si", 0.8359, 0.6669, 0.5774], ["Si", 0.8319, 0.1662, 0.575], ["C", 0.1673, 0.6686, 0.5654], ["C", 0.3331, 0.0019, 0.5646], ["C", 0.1653, 0.1679, 0.5654], ["C", 0.3348, 0.5029, 0.5657], ["C", 0.4984, 0.8348, 0.5652], ["C", 0.4998, 0.3325, 0.5652], ["C", 0.6683, 0.6682, 0.5648], ["C", 0.8311, 0.9987, 0.5642], ["C", 0.6664, 0.1678, 0.5637], ["C", 0.833, 0.4993, 0.564], ["C", 0.9997, 0.8354, 0.5643], ["C", 0.0021, 0.335, 0.5648], ["Si", 0.1671, 0.6671, 0.5254], ["Si", 0.3331, 0.0003, 0.525], ["Si", 0.1666, 0.167, 0.5254], ["Si", 0.3335, 0.5007, 0.5256], ["Si", 0.4992, 0.833, 0.5253], ["Si", 0.4997, 0.3331, 0.5253], ["Si", 0.6668, 0.6669, 0.5251], ["Si", 0.8329, 0.9996, 0.5246], ["Si", 0.6666, 0.1667, 0.5244], ["Si", 0.8331, 0.4999, 0.5247], ["Si", 0.0, 0.8338, 0.5249], ["Si", 0.0004, 0.3334, 0.5249], ["C", 0.1667, 0.5, 0.5117], ["C", 0.3333, 0.8333, 0.5117], ["C", 0.1667, 1.0, 0.5117], ["C", 0.3333, 0.3333, 0.5117], ["C", 0.5, 0.6667, 0.5117], ["C", 0.5, 0.1667, 0.5117], ["C", 0.6667, 0.5, 0.5117], ["C", 0.8333, 0.8333, 0.5117], ["C", 0.6667, 1.0, 0.5117], ["C", 0.8333, 0.3333, 0.5117], ["C", 0.0, 0.6667, 0.5117], ["C", 0.0, 0.1667, 0.5117], ["Si", 0.1667, 0.5, 0.4718], ["Si", 0.3333, 0.8333, 0.4718], ["Si", 0.1667, 1.0, 0.4718], ["Si", 0.3333, 0.3333, 0.4718], ["Si", 0.5, 0.6667, 0.4718], ["Si", 0.5, 0.1667, 0.4718], ["Si", 0.6667, 0.5, 0.4718], ["Si", 0.8333, 0.8333, 0.4718], ["Si", 0.6667, 1.0, 0.4718], ["Si", 0.8333, 0.3333, 0.4718], ["Si", 0.0, 0.6667, 0.4718], ["Si", 0.0, 0.1667, 0.4718], ["C", 0.1667, 0.6667, 0.4585], ["C", 0.3333, 0.0, 0.4585], ["C", 0.1667, 0.1667, 0.4585], ["C", 0.3333, 0.5, 0.4585], ["C", 0.5, 0.8333, 0.4585], ["C", 0.5, 0.3333, 0.4585], ["C", 0.6667, 0.6667, 0.4585], ["C", 0.8333, 0.0, 0.4585], ["C", 0.6667, 0.1667, 0.4585], ["C", 0.8333, 0.5, 0.4585], ["C", 0.0, 0.8333, 0.4585], ["C", 0.0, 0.3333, 0.4585], ["Si", 0.1667, 0.6667, 0.4187], ["Si", 0.3333, 0.0, 0.4187], ["Si", 0.1667, 0.1667, 0.4187], ["Si", 0.3333, 0.5, 0.4187], ["Si", 0.5, 0.8333, 0.4187], ["Si", 0.5, 0.3333, 0.4187], ["Si", 0.6667, 0.6667, 0.4187], ["Si", 0.8333, 0.0, 0.4187], ["Si", 0.6667, 0.1667, 0.4187], ["Si", 0.8333, 0.5, 0.4187], ["Si", 0.0, 0.8333, 0.4187], ["Si", 0.0, 0.3333, 0.4187], ["C", 1.0, 0.5, 0.4055], ["C", 0.1667, 0.8333, 0.4055], ["C", 0.0, 0.0, 0.4055], ["C", 0.1667, 0.3333, 0.4055], ["C", 0.3333, 0.6667, 0.4055], ["C", 0.3333, 0.1667, 0.4055], ["C", 0.5, 0.5, 0.4055], ["C", 0.6667, 0.8333, 0.4055], ["C", 0.5, 1.0, 0.4055], ["C", 0.6667, 0.3333, 0.4055], ["C", 0.8333, 0.6667, 0.4055], ["C", 0.8333, 0.1667, 0.4055], ["Si", 1.0, 0.5, 0.3656], ["Si", 0.1667, 0.8333, 0.3656], ["Si", 0.0, 0.0, 0.3656], ["Si", 0.1667, 0.3333, 0.3656], ["Si", 0.3333, 0.6667, 0.3656], ["Si", 0.3333, 0.1667, 0.3656], ["Si", 0.5, 0.5, 0.3656], ["Si", 0.6667, 0.8333, 0.3656], ["Si", 0.5, 1.0, 0.3656], ["Si", 0.6667, 0.3333, 0.3656], ["Si", 0.8333, 0.6667, 0.3656], ["Si", 0.8333, 0.1667, 0.3656], ["C", 0.1667, 0.6667, 0.3523], ["C", 0.3333, 0.0, 0.3523], ["C", 0.1667, 0.1667, 0.3523], ["C", 0.3333, 0.5, 0.3523], ["C", 0.5, 0.8333, 0.3523], ["C", 0.5, 0.3333, 0.3523], ["C", 0.6667, 0.6667, 0.3523], ["C", 0.8333, 0.0, 0.3523], ["C", 0.6667, 0.1667, 0.3523], ["C", 0.8333, 0.5, 0.3523], ["C", 0.0, 0.8333, 0.3523], ["C", 0.0, 0.3333, 0.3523], ["H", 0.1667, 0.6667, 0.3297], ["H", 0.3333, 0.0, 0.3297], ["H", 0.1667, 0.1667, 0.3297], ["H", 0.3333, 0.5, 0.3297], ["H", 0.5, 0.8333, 0.3297], ["H", 0.5, 0.3333, 0.3297], ["H", 0.6667, 0.6667, 0.3297], ["H", 0.8333, 0.0, 0.3297], ["H", 0.6667, 0.1667, 0.3297], ["H", 0.8333, 0.5, 0.3297], ["H", 0.0, 0.8333, 0.3297], ["H", 0.0, 0.3333, 0.3297], ["Si", 0.9998, 0.5014, 0.9993], ["Si", 0.1638, 0.8341, 0.0003], ["Si", 0.9912, 0.9902, 0.0001], ["Si", 0.168, 0.3378, 0.0014], ["Si", 0.3331, 0.6723, 0.0003], ["Si", 0.3274, 0.1652, 0.998], ["Si", 0.4995, 0.5013, 0.9978], ["Si", 0.6634, 0.8359, 0.9997], ["Si", 0.5011, 0.005, 0.0002], ["Si", 0.6706, 0.3353, 0.9993], ["Si", 0.8306, 0.6631, 0.0014], ["Si", 0.8342, 0.1658, 0.9991], ["C", 0.165, 0.6674, 0.0132], ["C", 0.3315, 0.0016, 0.0126], ["C", 0.1615, 0.1642, 0.0123], ["C", 0.336, 0.5047, 0.0129], ["C", 0.4992, 0.8369, 0.0134], ["C", 0.4987, 0.333, 0.0113], ["C", 0.6643, 0.6675, 0.0124], ["C", 0.8306, 0.9995, 0.0132], ["C", 0.6689, 0.1684, 0.0128], ["C", 0.8338, 0.4991, 0.0139], ["C", 0.9976, 0.8303, 0.014], ["C", 0.9987, 0.3343, 0.0128], ["Si", 0.1661, 0.6666, 0.0531], ["Si", 0.3331, 0.0006, 0.0528], ["Si", 0.1658, 0.1659, 0.0527], ["Si", 0.3345, 0.5012, 0.053], ["Si", 0.5, 0.834, 0.0532], ["Si", 0.4997, 0.3333, 0.0522], ["Si", 0.6657, 0.6665, 0.0528], ["Si", 0.8328, 0.0001, 0.0531], ["Si", 0.6673, 0.167, 0.0529], ["Si", 0.8335, 0.4996, 0.0533], ["Si", 0.9997, 0.8329, 0.0535], ["Si", 0.9993, 0.3334, 0.053], ["C", 0.1667, 0.5, 0.0663], ["C", 0.3333, 0.8333, 0.0663], ["C", 0.1667, 1.0, 0.0663], ["C", 0.3333, 0.3333, 0.0663], ["C", 0.5, 0.6667, 0.0663], ["C", 0.5, 0.1667, 0.0663], ["C", 0.6667, 0.5, 0.0663], ["C", 0.8333, 0.8333, 0.0663], ["C", 0.6667, 1.0, 0.0663], ["C", 0.8333, 0.3333, 0.0663], ["C", 0.0, 0.6667, 0.0663], ["C", 0.0, 0.1667, 0.0663], ["Si", 0.1667, 0.5, 0.1062], ["Si", 0.3333, 0.8333, 0.1062], ["Si", 0.1667, 1.0, 0.1062], ["Si", 0.3333, 0.3333, 0.1062], ["Si", 0.5, 0.6667, 0.1062], ["Si", 0.5, 0.1667, 0.1062], ["Si", 0.6667, 0.5, 0.1062], ["Si", 0.8333, 0.8333, 0.1062], ["Si", 0.6667, 1.0, 0.1062], ["Si", 0.8333, 0.3333, 0.1062], ["Si", 0.0, 0.6667, 0.1062], ["Si", 0.0, 0.1667, 0.1062], ["C", 0.1667, 0.6667, 0.1195], ["C", 0.3333, 0.0, 0.1195], ["C", 0.1667, 0.1667, 0.1195], ["C", 0.3333, 0.5, 0.1195], ["C", 0.5, 0.8333, 0.1195], ["C", 0.5, 0.3333, 0.1195], ["C", 0.6667, 0.6667, 0.1195], ["C", 0.8333, 0.0, 0.1195], ["C", 0.6667, 0.1667, 0.1195], ["C", 0.8333, 0.5, 0.1195], ["C", 0.0, 0.8333, 0.1195], ["C", 0.0, 0.3333, 0.1195], ["Si", 0.1667, 0.6667, 0.1593], ["Si", 0.3333, 0.0, 0.1593], ["Si", 0.1667, 0.1667, 0.1593], ["Si", 0.3333, 0.5, 0.1593], ["Si", 0.5, 0.8333, 0.1593], ["Si", 0.5, 0.3333, 0.1593], ["Si", 0.6667, 0.6667, 0.1593], ["Si", 0.8333, 0.0, 0.1593], ["Si", 0.6667, 0.1667, 0.1593], ["Si", 0.8333, 0.5, 0.1593], ["Si", 0.0, 0.8333, 0.1593], ["Si", 0.0, 0.3333, 0.1593], ["C", 1.0, 0.5, 0.1725], ["C", 0.1667, 0.8333, 0.1725], ["C", 0.0, 0.0, 0.1725], ["C", 0.1667, 0.3333, 0.1725], ["C", 0.3333, 0.6667, 0.1725], ["C", 0.3333, 0.1667, 0.1725], ["C", 0.5, 0.5, 0.1725], ["C", 0.6667, 0.8333, 0.1725], ["C", 0.5, 1.0, 0.1725], ["C", 0.6667, 0.3333, 0.1725], ["C", 0.8333, 0.6667, 0.1725], ["C", 0.8333, 0.1667, 0.1725], ["Si", 1.0, 0.5, 0.2124], ["Si", 0.1667, 0.8333, 0.2124], ["Si", 0.0, 0.0, 0.2124], ["Si", 0.1667, 0.3333, 0.2124], ["Si", 0.3333, 0.6667, 0.2124], ["Si", 0.3333, 0.1667, 0.2124], ["Si", 0.5, 0.5, 0.2124], ["Si", 0.6667, 0.8333, 0.2124], ["Si", 0.5, 1.0, 0.2124], ["Si", 0.6667, 0.3333, 0.2124], ["Si", 0.8333, 0.6667, 0.2124], ["Si", 0.8333, 0.1667, 0.2124], ["C", 0.1667, 0.6667, 0.2257], ["C", 0.3333, 0.0, 0.2257], ["C", 0.1667, 0.1667, 0.2257], ["C", 0.3333, 0.5, 0.2257], ["C", 0.5, 0.8333, 0.2257], ["C", 0.5, 0.3333, 0.2257], ["C", 0.6667, 0.6667, 0.2257], ["C", 0.8333, 0.0, 0.2257], ["C", 0.6667, 0.1667, 0.2257], ["C", 0.8333, 0.5, 0.2257], ["C", 0.0, 0.8333, 0.2257], ["C", 0.0, 0.3333, 0.2257], ["H", 0.1667, 0.6667, 0.2483], ["H", 0.3333, 0.0, 0.2483], ["H", 0.1667, 0.1667, 0.2483], ["H", 0.3333, 0.5, 0.2483], ["H", 0.5, 0.8333, 0.2483], ["H", 0.5, 0.3333, 0.2483], ["H", 0.6667, 0.6667, 0.2483], ["H", 0.8333, 0.0, 0.2483], ["H", 0.6667, 0.1667, 0.2483], ["H", 0.8333, 0.5, 0.2483], ["H", 0.0, 0.8333, 0.2483], ["H", 0.0, 0.3333, 0.2483], ["O", 0.8523, 0.3716, 0.7294], ["La", 0.6194, 0.7739, 0.8084], ["La", 0.1337, 0.5213, 0.8095], ["O", 0.6874, 0.3395, 0.9649], ["La", 0.7381, 0.4997, 0.791], ["O", 0.6619, 0.8348, 0.6123], ["O", 0.3439, 0.7423, 0.8098], ["O", 0.6493, 0.9966, 0.7952], ["O", 0.2686, 0.0057, 0.7927], ["Mg", 0.3301, 0.8556, 0.9481], ["O", 0.7139, 0.527, 0.6624], ["O", 0.1677, 0.0866, 0.8452], ["O", 0.5103, 0.501, 0.6126], ["O", 0.6563, 0.2519, 0.7926], ["Mg", 0.6969, 0.1466, 0.8266], ["La", 0.7437, 0.7381, 0.9334], ["O", 0.5781, 0.5068, 0.8237], ["La", 0.7906, 0.7766, 0.6467], ["O", 0.8824, 0.8056, 0.8557], ["O", 0.5619, 0.7667, 0.8564], ["O", 0.0787, 0.2796, 0.6819], ["La", 0.9075, 0.0202, 0.7008], ["O", 0.8722, 0.9792, 0.9042], ["La", 0.3849, 0.217, 0.8181], ["Mg", 0.1736, 0.2699, 0.7585], ["O", 0.6742, 0.3265, 0.6121], ["O", 0.6594, 0.8434, 0.965], ["O", 0.8344, 0.3466, 0.8526], ["O", 0.0207, 0.3408, 0.9153], ["La", 0.3881, 0.8497, 0.8607], ["O", 0.5723, 0.7178, 0.6715], ["Mg", 0.7444, 0.7647, 0.7492], ["O", 0.1443, 0.8008, 0.8586], ["O", 0.8632, 0.7923, 0.7156], ["O", 0.2966, 0.4467, 0.7286], ["Mg", 0.9966, 0.672, 0.9476], ["La", 0.0813, 0.4716, 0.7087], ["O", 0.3221, 0.1595, 0.6132], ["O", 0.5251, 0.6377, 0.9089], ["O", 0.6906, 0.2212, 0.9135], ["O", 0.3403, 0.3289, 0.7822], ["La", 0.795, 0.1851, 0.7609], ["La", 0.07, 0.1588, 0.9384], ["O", 0.6272, 0.4268, 0.8841], ["La", 0.1429, 0.6829, 0.6482], ["O", 0.0363, 0.3229, 0.7746], ["La", 0.5273, 0.8875, 0.6473], ["La", 0.8813, 0.5855, 0.8667], ["O", 0.3336, 0.6887, 0.9656], ["O", 0.5299, 0.6978, 0.7613], ["O", 0.059, 0.6799, 0.6983], ["Mg", 0.6499, 0.2566, 0.8757], ["La", 0.9445, 0.255, 0.6402], ["O", 0.3352, 0.6771, 0.6148], ["La", 0.4733, 0.7455, 0.7164], ["La", 0.5057, 0.3118, 0.9339], ["O", 0.5002, 0.5027, 0.9626], ["La", 0.9938, 0.264, 0.8698], ["O", 0.9351, 0.4414, 0.664], ["La", 0.7968, 0.5464, 0.7067], ["La", 0.0402, 0.8683, 0.814], ["O", 0.3487, 0.8558, 0.732], ["La", 0.0993, 0.9476, 0.8851], ["Mg", 0.771, 0.8996, 0.8674], ["O", 0.3985, 0.8799, 0.9095], ["O", 0.1633, 0.8454, 0.6123], ["Mg", 0.8589, 0.3331, 0.9421], ["O", 0.3146, 0.1629, 0.9633], ["O", 0.1594, 0.8311, 0.9653], ["O", 0.5115, 0.0235, 0.6118], ["O", 0.8396, 0.1647, 0.9639], ["O", 0.9986, 0.5058, 0.9642], ["La", 0.4924, 0.2119, 0.6482], ["O", 0.7186, 0.959, 0.7325], ["O", 0.953, 0.7149, 0.91], ["Mg", 0.8198, 0.4874, 0.6335], ["O", 0.0394, 0.9344, 0.6681], ["O", 0.1324, 0.1223, 0.728], ["O", 0.1674, 0.342, 0.6139], ["O", 0.5172, 0.1006, 0.8491], ["Mg", 0.4555, 0.4883, 0.7566], ["La", 0.1807, 0.9187, 0.7066], ["O", 0.9698, 0.9633, 0.966], ["O", 0.3746, 0.2989, 0.6732], ["O", 0.5011, 0.0091, 0.9654], ["O", 0.3451, 0.9693, 0.6666], ["O", 0.6545, 0.5349, 0.7475], ["O", 0.8308, 0.6532, 0.967], ["O", 0.9705, 0.6134, 0.8126], ["O", 0.9866, 0.9959, 0.6126], ["O", 0.285, 0.6296, 0.6763], ["O", 0.8246, 0.7799, 0.7872], ["La", 0.4653, 0.5086, 0.8681], ["O", 0.9926, 0.4962, 0.6119], ["Mg", 0.2439, 0.2825, 0.7023], ["La", 0.4188, 0.9278, 0.7776], ["La", 0.2983, 0.5208, 0.9317], ["O", 0.1765, 0.3527, 0.9671], ["O", 0.7697, 0.0368, 0.6614], ["O", 0.2063, 0.4643, 0.8502], ["Mg", 0.1487, 0.0009, 0.6331], ["La", 0.3719, 0.4918, 0.6489], ["La", 0.6453, 0.0017, 0.9291], ["O", 0.8448, 0.6587, 0.6115], ["O", 0.2947, 0.3078, 0.9083], ["O", 0.8092, 0.0703, 0.847]]}, "structure_after_r2scan": {"lattice_angstrom": [[9.228, 5.328, 0.0], [-9.228, 5.328, 0.0], [0.0, 0.0, 47.413]], "sites_fractional": [["Si", 0.9995, 0.5021, 0.5785], ["Si", 0.1668, 0.837, 0.5793], ["Si", 0.9991, 0.0005, 0.5788], ["Si", 0.169, 0.3341, 0.58], ["Si", 0.3342, 0.6693, 0.5804], ["Si", 0.3326, 0.1665, 0.5784], ["Si", 0.5046, 0.5002, 0.5784], ["Si", 0.6637, 0.8325, 0.5782], ["Si", 0.4999, 0.0021, 0.5781], ["Si", 0.6686, 0.3334, 0.5774], ["Si", 0.8358, 0.667, 0.5781], ["Si", 0.8324, 0.1663, 0.5696], ["C", 0.1674, 0.6684, 0.5661], ["C", 0.3334, 0.0008, 0.5649], ["C", 0.1658, 0.1677, 0.5654], ["C", 0.3347, 0.5017, 0.5663], ["C", 0.4987, 0.8341, 0.5653], ["C", 0.5007, 0.3319, 0.5648], ["C", 0.6691, 0.6686, 0.565], ["C", 0.8324, 0.999, 0.5646], ["C", 0.6661, 0.1667, 0.5636], ["C", 0.8341, 0.5003, 0.5644], ["C", 0.0003, 0.835, 0.565], ["C", 0.0017, 0.3348, 0.5655], ["Si", 0.1669, 0.6676, 0.5258], ["Si", 0.3327, 0.9995, 0.5253], ["Si", 0.167, 0.1669, 0.5255], ["Si", 0.3337, 0.5003, 0.5259], ["Si", 0.4986, 0.8324, 0.5254], ["Si", 0.4999, 0.3332, 0.5252], ["Si", 0.6668, 0.6667, 0.5252], ["Si", 0.8331, 0.9988, 0.5241], ["Si", 0.6656, 0.1664, 0.5237], ["Si", 0.8335, 0.5007, 0.5249], ["Si", 0.0005, 0.8337, 0.5253], ["Si", 0.0011, 0.3342, 0.5243], ["C", 0.1667, 0.5, 0.5117], ["C", 0.3333, 0.8333, 0.5117], ["C", 0.1667, 1.0, 0.5117], ["C", 0.3333, 0.3333, 0.5117], ["C", 0.5, 0.6667, 0.5117], ["C", 0.5, 0.1667, 0.5117], ["C", 0.6667, 0.5, 0.5117], ["C", 0.8333, 0.8333, 0.5117], ["C", 0.6667, 1.0, 0.5117], ["C", 0.8333, 0.3333, 0.5117], ["C", 0.0, 0.6667, 0.5117], ["C", 0.0, 0.1667, 0.5117], ["Si", 0.1667, 0.5, 0.4718], ["Si", 0.3333, 0.8333, 0.4718], ["Si", 0.1667, 1.0, 0.4718], ["Si", 0.3333, 0.3333, 0.4718], ["Si", 0.5, 0.6667, 0.4718], ["Si", 0.5, 0.1667, 0.4718], ["Si", 0.6667, 0.5, 0.4718], ["Si", 0.8333, 0.8333, 0.4718], ["Si", 0.6667, 1.0, 0.4718], ["Si", 0.8333, 0.3333, 0.4718], ["Si", 0.0, 0.6667, 0.4718], ["Si", 0.0, 0.1667, 0.4718], ["C", 0.1667, 0.6667, 0.4585], ["C", 0.3333, 0.0, 0.4585], ["C", 0.1667, 0.1667, 0.4585], ["C", 0.3333, 0.5, 0.4585], ["C", 0.5, 0.8333, 0.4585], ["C", 0.5, 0.3333, 0.4585], ["C", 0.6667, 0.6667, 0.4585], ["C", 0.8333, 0.0, 0.4585], ["C", 0.6667, 0.1667, 0.4585], ["C", 0.8333, 0.5, 0.4585], ["C", 0.0, 0.8333, 0.4585], ["C", 0.0, 0.3333, 0.4585], ["Si", 0.1667, 0.6667, 0.4187], ["Si", 0.3333, 0.0, 0.4187], ["Si", 0.1667, 0.1667, 0.4187], ["Si", 0.3333, 0.5, 0.4187], ["Si", 0.5, 0.8333, 0.4187], ["Si", 0.5, 0.3333, 0.4187], ["Si", 0.6667, 0.6667, 0.4187], ["Si", 0.8333, 0.0, 0.4187], ["Si", 0.6667, 0.1667, 0.4187], ["Si", 0.8333, 0.5, 0.4187], ["Si", 0.0, 0.8333, 0.4187], ["Si", 0.0, 0.3333, 0.4187], ["C", 1.0, 0.5, 0.4055], ["C", 0.1667, 0.8333, 0.4055], ["C", 0.0, 0.0, 0.4055], ["C", 0.1667, 0.3333, 0.4055], ["C", 0.3333, 0.6667, 0.4055], ["C", 0.3333, 0.1667, 0.4055], ["C", 0.5, 0.5, 0.4055], ["C", 0.6667, 0.8333, 0.4055], ["C", 0.5, 1.0, 0.4055], ["C", 0.6667, 0.3333, 0.4055], ["C", 0.8333, 0.6667, 0.4055], ["C", 0.8333, 0.1667, 0.4055], ["Si", 1.0, 0.5, 0.3656], ["Si", 0.1667, 0.8333, 0.3656], ["Si", 0.0, 0.0, 0.3656], ["Si", 0.1667, 0.3333, 0.3656], ["Si", 0.3333, 0.6667, 0.3656], ["Si", 0.3333, 0.1667, 0.3656], ["Si", 0.5, 0.5, 0.3656], ["Si", 0.6667, 0.8333, 0.3656], ["Si", 0.5, 1.0, 0.3656], ["Si", 0.6667, 0.3333, 0.3656], ["Si", 0.8333, 0.6667, 0.3656], ["Si", 0.8333, 0.1667, 0.3656], ["C", 0.1667, 0.6667, 0.3523], ["C", 0.3333, 0.0, 0.3523], ["C", 0.1667, 0.1667, 0.3523], ["C", 0.3333, 0.5, 0.3523], ["C", 0.5, 0.8333, 0.3523], ["C", 0.5, 0.3333, 0.3523], ["C", 0.6667, 0.6667, 0.3523], ["C", 0.8333, 0.0, 0.3523], ["C", 0.6667, 0.1667, 0.3523], ["C", 0.8333, 0.5, 0.3523], ["C", 0.0, 0.8333, 0.3523], ["C", 0.0, 0.3333, 0.3523], ["H", 0.1667, 0.6667, 0.3297], ["H", 0.3333, 0.0, 0.3297], ["H", 0.1667, 0.1667, 0.3297], ["H", 0.3333, 0.5, 0.3297], ["H", 0.5, 0.8333, 0.3297], ["H", 0.5, 0.3333, 0.3297], ["H", 0.6667, 0.6667, 0.3297], ["H", 0.8333, 0.0, 0.3297], ["H", 0.6667, 0.1667, 0.3297], ["H", 0.8333, 0.5, 0.3297], ["H", 0.0, 0.8333, 0.3297], ["H", 0.0, 0.3333, 0.3297], ["Si", 0.0009, 0.5018, 0.9995], ["Si", 0.1656, 0.8335, 0.0], ["Si", 0.9929, 0.99, 0.0007], ["Si", 0.169, 0.3365, 0.001], ["Si", 0.3334, 0.6698, 0.0013], ["Si", 0.3298, 0.1661, 0.9982], ["Si", 0.5005, 0.5006, 0.9988], ["Si", 0.6648, 0.8343, 1.0], ["Si", 0.5017, 0.0035, 0.0002], ["Si", 0.6698, 0.3338, 0.9983], ["Si", 0.8321, 0.6635, 0.0015], ["Si", 0.8361, 0.1661, 0.9995], ["C", 0.1658, 0.6672, 0.0135], ["C", 0.3327, 0.0014, 0.0125], ["C", 0.1631, 0.1642, 0.0125], ["C", 0.3359, 0.5028, 0.0133], ["C", 0.5002, 0.8358, 0.0136], ["C", 0.5001, 0.3326, 0.0116], ["C", 0.6658, 0.667, 0.0128], ["C", 0.8316, 0.999, 0.0134], ["C", 0.6694, 0.168, 0.0126], ["C", 0.8332, 0.4979, 0.0135], ["C", 0.9995, 0.8297, 0.0142], ["C", 0.0006, 0.3347, 0.0128], ["Si", 0.166, 0.6666, 0.0531], ["Si", 0.3331, 0.0003, 0.0527], ["Si", 0.1659, 0.1659, 0.0527], ["Si", 0.3342, 0.5007, 0.0531], ["Si", 0.5003, 0.834, 0.0532], ["Si", 0.5001, 0.3331, 0.0522], ["Si", 0.6661, 0.6665, 0.0529], ["Si", 0.8328, 0.9999, 0.053], ["Si", 0.6673, 0.1671, 0.0527], ["Si", 0.8331, 0.4991, 0.053], ["Si", 0.0002, 0.8326, 0.0534], ["Si", 0.9997, 0.3336, 0.0528], ["C", 0.1667, 0.5, 0.0663], ["C", 0.3333, 0.8333, 0.0663], ["C", 0.1667, 1.0, 0.0663], ["C", 0.3333, 0.3333, 0.0663], ["C", 0.5, 0.6667, 0.0663], ["C", 0.5, 0.1667, 0.0663], ["C", 0.6667, 0.5, 0.0663], ["C", 0.8333, 0.8333, 0.0663], ["C", 0.6667, 1.0, 0.0663], ["C", 0.8333, 0.3333, 0.0663], ["C", 0.0, 0.6667, 0.0663], ["C", 0.0, 0.1667, 0.0663], ["Si", 0.1667, 0.5, 0.1062], ["Si", 0.3333, 0.8333, 0.1062], ["Si", 0.1667, 1.0, 0.1062], ["Si", 0.3333, 0.3333, 0.1062], ["Si", 0.5, 0.6667, 0.1062], ["Si", 0.5, 0.1667, 0.1062], ["Si", 0.6667, 0.5, 0.1062], ["Si", 0.8333, 0.8333, 0.1062], ["Si", 0.6667, 1.0, 0.1062], ["Si", 0.8333, 0.3333, 0.1062], ["Si", 0.0, 0.6667, 0.1062], ["Si", 0.0, 0.1667, 0.1062], ["C", 0.1667, 0.6667, 0.1195], ["C", 0.3333, 0.0, 0.1195], ["C", 0.1667, 0.1667, 0.1195], ["C", 0.3333, 0.5, 0.1195], ["C", 0.5, 0.8333, 0.1195], ["C", 0.5, 0.3333, 0.1195], ["C", 0.6667, 0.6667, 0.1195], ["C", 0.8333, 0.0, 0.1195], ["C", 0.6667, 0.1667, 0.1195], ["C", 0.8333, 0.5, 0.1195], ["C", 0.0, 0.8333, 0.1195], ["C", 0.0, 0.3333, 0.1195], ["Si", 0.1667, 0.6667, 0.1593], ["Si", 0.3333, 0.0, 0.1593], ["Si", 0.1667, 0.1667, 0.1593], ["Si", 0.3333, 0.5, 0.1593], ["Si", 0.5, 0.8333, 0.1593], ["Si", 0.5, 0.3333, 0.1593], ["Si", 0.6667, 0.6667, 0.1593], ["Si", 0.8333, 0.0, 0.1593], ["Si", 0.6667, 0.1667, 0.1593], ["Si", 0.8333, 0.5, 0.1593], ["Si", 0.0, 0.8333, 0.1593], ["Si", 0.0, 0.3333, 0.1593], ["C", 1.0, 0.5, 0.1725], ["C", 0.1667, 0.8333, 0.1725], ["C", 0.0, 0.0, 0.1725], ["C", 0.1667, 0.3333, 0.1725], ["C", 0.3333, 0.6667, 0.1725], ["C", 0.3333, 0.1667, 0.1725], ["C", 0.5, 0.5, 0.1725], ["C", 0.6667, 0.8333, 0.1725], ["C", 0.5, 1.0, 0.1725], ["C", 0.6667, 0.3333, 0.1725], ["C", 0.8333, 0.6667, 0.1725], ["C", 0.8333, 0.1667, 0.1725], ["Si", 1.0, 0.5, 0.2124], ["Si", 0.1667, 0.8333, 0.2124], ["Si", 0.0, 0.0, 0.2124], ["Si", 0.1667, 0.3333, 0.2124], ["Si", 0.3333, 0.6667, 0.2124], ["Si", 0.3333, 0.1667, 0.2124], ["Si", 0.5, 0.5, 0.2124], ["Si", 0.6667, 0.8333, 0.2124], ["Si", 0.5, 1.0, 0.2124], ["Si", 0.6667, 0.3333, 0.2124], ["Si", 0.8333, 0.6667, 0.2124], ["Si", 0.8333, 0.1667, 0.2124], ["C", 0.1667, 0.6667, 0.2257], ["C", 0.3333, 0.0, 0.2257], ["C", 0.1667, 0.1667, 0.2257], ["C", 0.3333, 0.5, 0.2257], ["C", 0.5, 0.8333, 0.2257], ["C", 0.5, 0.3333, 0.2257], ["C", 0.6667, 0.6667, 0.2257], ["C", 0.8333, 0.0, 0.2257], ["C", 0.6667, 0.1667, 0.2257], ["C", 0.8333, 0.5, 0.2257], ["C", 0.0, 0.8333, 0.2257], ["C", 0.0, 0.3333, 0.2257], ["H", 0.1667, 0.6667, 0.2483], ["H", 0.3333, 0.0, 0.2483], ["H", 0.1667, 0.1667, 0.2483], ["H", 0.3333, 0.5, 0.2483], ["H", 0.5, 0.8333, 0.2483], ["H", 0.5, 0.3333, 0.2483], ["H", 0.6667, 0.6667, 0.2483], ["H", 0.8333, 0.0, 0.2483], ["H", 0.6667, 0.1667, 0.2483], ["H", 0.8333, 0.5, 0.2483], ["H", 0.0, 0.8333, 0.2483], ["H", 0.0, 0.3333, 0.2483], ["O", 0.8877, 0.4186, 0.7378], ["La", 0.713, 0.7908, 0.8125], ["La", 0.1956, 0.5123, 0.8063], ["O", 0.6808, 0.3347, 0.9636], ["La", 0.8041, 0.4959, 0.7869], ["O", 0.6672, 0.8405, 0.6122], ["O", 0.3929, 0.7393, 0.8114], ["O", 0.7146, 0.0004, 0.7947], ["O", 0.3322, 0.9929, 0.785], ["Mg", 0.3351, 0.8482, 0.9479], ["O", 0.6767, 0.47, 0.6634], ["O", 0.2328, 0.0733, 0.837], ["O", 0.517, 0.4968, 0.6122], ["O", 0.684, 0.2405, 0.7924], ["Mg", 0.7305, 0.1392, 0.8262], ["La", 0.7367, 0.7245, 0.9331], ["O", 0.6724, 0.5391, 0.8251], ["La", 0.8006, 0.7933, 0.6461], ["O", 0.9169, 0.8333, 0.8504], ["O", 0.6017, 0.7561, 0.8588], ["O", 0.0644, 0.2837, 0.6901], ["La", 0.9095, 0.0199, 0.7034], ["O", 0.8537, 0.9631, 0.9089], ["La", 0.4434, 0.1993, 0.8113], ["Mg", 0.2089, 0.2645, 0.7585], ["O", 0.6779, 0.3225, 0.6114], ["O", 0.6604, 0.837, 0.9652], ["O", 0.8482, 0.3568, 0.8504], ["O", 0.056, 0.3638, 0.9169], ["La", 0.4115, 0.8306, 0.8602], ["O", 0.5732, 0.7129, 0.6665], ["Mg", 0.7677, 0.7317, 0.7507], ["O", 0.1687, 0.7926, 0.8573], ["O", 0.7951, 0.7687, 0.7107], ["O", 0.3404, 0.4472, 0.7292], ["Mg", 0.9968, 0.6725, 0.9466], ["La", 0.1296, 0.5163, 0.7189], ["O", 0.3237, 0.1613, 0.6127], ["O", 0.5078, 0.5537, 0.909], ["O", 0.7404, 0.2248, 0.9099], ["O", 0.3658, 0.3381, 0.7859], ["La", 0.8256, 0.1924, 0.7595], ["La", 0.0787, 0.1469, 0.9381], ["O", 0.624, 0.4006, 0.8818], ["La", 0.1435, 0.6782, 0.6492], ["O", 0.0736, 0.3292, 0.7684], ["La", 0.531, 0.8931, 0.6475], ["La", 0.8677, 0.5865, 0.8639], ["O", 0.3332, 0.6832, 0.9667], ["O", 0.5794, 0.7036, 0.7647], ["O", 0.0671, 0.6952, 0.7004], ["Mg", 0.668, 0.2474, 0.8743], ["La", 0.9591, 0.2706, 0.6469], ["O", 0.3371, 0.6775, 0.6153], ["La", 0.5154, 0.7211, 0.7145], ["La", 0.5007, 0.3222, 0.9324], ["O", 0.5013, 0.5036, 0.9638], ["La", 0.0061, 0.2923, 0.8719], ["O", 0.929, 0.4546, 0.6655], ["La", 0.8075, 0.5349, 0.7043], ["La", 0.1121, 0.8525, 0.8092], ["O", 0.3338, 0.7507, 0.7354], ["La", 0.1362, 0.9674, 0.878], ["Mg", 0.7999, 0.9106, 0.8701], ["O", 0.4088, 0.837, 0.9106], ["O", 0.1652, 0.8479, 0.6137], ["Mg", 0.8771, 0.3379, 0.9417], ["O", 0.3203, 0.1678, 0.9635], ["O", 0.1638, 0.8281, 0.965], ["O", 0.5149, 0.0235, 0.612], ["O", 0.8453, 0.1673, 0.9645], ["O", 0.0012, 0.5089, 0.9646], ["La", 0.4987, 0.227, 0.648], ["O", 0.6983, 0.9842, 0.7299], ["O", 0.9331, 0.6953, 0.9087], ["Mg", 0.8145, 0.4843, 0.6333], ["O", 0.0483, 0.9368, 0.6701], ["O", 0.1493, 0.1147, 0.728], ["O", 0.1605, 0.3379, 0.6145], ["O", 0.5472, 0.0816, 0.8487], ["Mg", 0.4897, 0.4897, 0.7598], ["La", 0.2102, 0.9343, 0.7061], ["O", 0.9737, 0.9614, 0.9668], ["O", 0.3382, 0.2747, 0.6693], ["O", 0.5012, 0.0046, 0.9655], ["O", 0.3725, 0.9768, 0.6706], ["O", 0.678, 0.517, 0.7482], ["O", 0.8334, 0.6557, 0.967], ["O", 0.0402, 0.604, 0.8037], ["O", 0.9878, 0.997, 0.613], ["O", 0.2826, 0.6166, 0.6763], ["O", 0.8914, 0.775, 0.7833], ["La", 0.4783, 0.491, 0.8633], ["O", 0.9924, 0.494, 0.6129], ["Mg", 0.2426, 0.2834, 0.702], ["La", 0.4793, 0.8915, 0.7735], ["La", 0.3002, 0.5271, 0.9324], ["O", 0.1805, 0.3485, 0.9666], ["O", 0.7896, 0.0351, 0.6617], ["O", 0.2371, 0.4662, 0.8515], ["Mg", 0.1531, 0.0117, 0.6337], ["La", 0.3745, 0.4916, 0.6466], ["La", 0.6601, 0.0075, 0.9308], ["O", 0.8428, 0.6592, 0.6126], ["O", 0.2618, 0.2189, 0.9033], ["O", 0.8477, 0.0823, 0.8497]]}, "definitions": "The barrier for holes is the channel's valence edge less the insulator's, and that for electrons is the insulator's conduction edge less the channel's. By our own rule, the glass's valence edge passes over one filled level for every 20 anions, which in oxides usually puts it 0.2 to 0.7 eV under the highest, and with nitrogen can put it further. Its conduction edge passes over up to as many empty levels that are spread over fewer than ten atoms.", "run_times": ["r²SCAN and HSE06 on the channel's crystal (8 atoms): 8 s on 16 vCPUs (Intel Xeon).", "melt, quench and vibrations of the glass with PET-MAD, 6 runs (101 atoms): 1,826 to 1,907 s each on 4 vCPUs (AMD EPYC).", "r²SCAN relaxation of the glass in the DFT code, 6 runs (101 atoms): 114 to 884 s each on 16 vCPUs (AMD EPYC, Intel Xeon).", "levels of the glass in the DFT code, once with HSE06 and twice with dielectric-dependent PBE0, 6 runs (101 atoms): 288 to 979 s each on 16 vCPUs (AMD EPYC, Intel Xeon).", "melt and quench of the insulator on the channel with PET-MAD, 10 runs (274 atoms): 724 to 2,111 s each on 16 vCPUs (AMD EPYC, Intel Xeon).", "r²SCAN relaxation of the stack in the DFT code, 10 runs (370 atoms): 243 to 831 s each on 16 vCPUs (AMD EPYC, Intel Xeon)."]}